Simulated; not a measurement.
{"formula": "Ag3Sn4", "space_group": "C2/m", "property": "orbital make-up of the electronic states", "method": {"name": "r²SCAN, with Löwdin's projections of the states", "program": "our DFT code", "known_error": "In our tests on 61 crystals, our DFT code and VASP agreed within 0.05 eV on a centre and 1 point on a share nine times in ten, but another choice of orbitals often changes a share by 10 to 60% of itself, and typically moves a centre by 0.1 eV, or by 0.3 for an early metal's d and 0.7 for a metal's p."}, "notes": ["Our DFT code projects the states on free atoms' orbitals, made orthogonal by Löwdin's method, and our own script averages over energy, so counts and shares are approximate.", "A shell's centre is the mean energy of the middle 80% of its filled states, over all its element's atoms, and its marks are the means around their 10% and 90% points. Its count includes its share of the bonds, so a formally empty shell has one too.", "Energies are from the Fermi level, and states are counted down to −12 eV, or −17 for Sn 5s and Sn 5p. A shell may have gaps between its marks, so its centre is a mean and needn't be a level. Weight in a distant band can pull a mark far out, and the centre too.", "Densities of states are of both spins, and are converged to about 5%, except beside narrow peaks and in dips. Those at the Fermi level are averaged over about 0.1 eV, so beside a steep edge they take in its tail.", "The rest of the states lies in shells that aren't named, such as most elements' outer s, or in no orbital, as between the atoms. Most metals' empty p shells aren't projected on, so their neighbours' counts and shares take in part of that weight.", "These states are calculated without spin–orbit coupling, which would split Sn 5p.", "The remaining notes are on the crystal's structure and ground state.", "r²SCAN puts grey tin, the reference for Sn, about 0.1 eV per atom too far below white tin, the metal (against the real difference in Mehl et al., arXiv:2010.07168). So a metal's formation energy can be about 0.1 eV too high for each Sn atom, as our fit to measured intermetallics also finds, with a wide scatter. That changes its energy above the hull only where elemental Sn is a competing phase."], "values": {"filled_shells": {"Ag 4d": {"electrons_per_atom": 9.8, "centre_eV": -5.39, "lower_mark_eV": -6.4, "upper_mark_eV": -4.3}, "Sn 5s": {"electrons_per_atom": 1.7, "centre_eV": -7.02, "lower_mark_eV": -9.5, "upper_mark_eV": -2.1}, "Sn 5p": {"electrons_per_atom": 2.6, "centre_eV": -2.98, "lower_mark_eV": -6.9, "upper_mark_eV": -0.6}}, "states_at_the_fermi_level_per_eV_per_atom": 0.41, "mean_states_per_eV_per_atom_in_ranges_from_the_fermi_level": {"−1.5 to 0 eV": 0.42, "−0.3 to 0 eV": 0.38, "0 to 0.3 eV": 0.42, "0 to 1.5 eV": 0.38}, "shares_at_the_fermi_level_percent": {"Sn 5p": 71, "Sn 5s": 13, "Ag 4d": 8, "the rest": 8}, "states_at_the_fermi_level_per_eV_per_atom_of_its_element": {"Ag 4d": 0.072, "Sn 5s": 0.092, "Sn 5p": 0.51}}, "structure": {"cell": {"a": 7.772, "b": 4.545, "c": 9.907, "beta": 105.33}, "sites": [["Ag", "2a", 0, 0, 0], ["Ag", "4i", 0.0952, 0, 0.2896], ["Sn", "4i", 0.2012, 0, 0.5952], ["Sn", "4i", 0.3801, 0, 0.1353]], "relaxed_in": "r²SCAN", "starting_structure": "a calculated one from the Alexandria database"}, "ground_state": {"method": "r²SCAN", "program": "our DFT code", "energy_above_hull_meV_per_atom": 112, "magnetic_order": "none"}, "notes_on_the_results": {"notes": ["Within 1.5 eV of the Fermi level the density of states, per eV and atom and averaged over about 0.1 eV, is highest (0.50) at −1.20 eV. Within 1.5 eV of the Fermi level it is lowest (0.31) at +0.65 eV.", "The remaining notes are on the crystal's structure and ground state.", "The crystal's structure is within 0.1 Å of space group R-3m."]}, "run_times": {"this_property": ["Our DFT code, r²SCAN single point with density of states (7 atoms, 9×9×9 k-mesh, 17×17×17 k-mesh for the density of states): 39 s on 16 vCPUs (AMD EPYC)."]}}